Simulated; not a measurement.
{"material": "amorphous Mg₂Pr₂O₅ on GaN", "family": "amorphous insulators on GaN and silicon carbide", "design": {"channel": "GaN", "host": "Pr", "guest": "Mg", "share": 0.5, "nitrogen": 0}, "what": "one cell of amorphous Mg₂Pr₂O₅", "formula": "Mg24Pr24O60", "method": "Quenched from the melt with the learned potential PET-MAD, which also gave the vibrations, and relaxed with its cell in r²SCAN (our DFT code). The gap with vibrations is from one snapshot, so its difference from the gap at rest is noisy. A gap is at Γ. It passes over one filled level for every 20 anions, and up to as many empty ones that are spread over fewer than ten atoms. The optical permittivity is from r²SCAN in VASP.", "check_against_measurements": {"summary": "Barriers for holes were compared with 18 photoemission values from three groups, mostly of simple oxides on GaN. A change of insulator within one group's values was 0.63 eV off, against 1.03 eV for predicting no change, but among the metal oxides alone it was hardly better than predicting no change. Barriers for electrons failed the same check (1.6 eV off, no better than no change), and oxynitrides, the interface's own dipole and the other properties are unchecked.", "properties": {"barrier for holes": {"bar": "missed, with an error in a change of 0.63 eV, where 0.5 was allowed and predicting no change gives 1.03", "least_change_taken_as_resolved": "0.65 eV"}}, "failed": {"barrier for electrons": "an error in a change of 1.63 eV, against a bar of 0.50 and 1.60 for predicting no change"}}, "known_limit": "Against 12 measured cases on GaN and SiC, ten of this method's conduction edges were within about 0.8 eV, as often high as low. MgO's was about 3 eV too low, and that of an oxide of Al and Ti 1.5 eV too high. So a change in the barrier for electrons between insulators was no better than predicting none. Where our DFT code holds a lanthanide's 4f shell in the core, it uses pslibrary's PAW files with an added f projector. That projector was set by agreement with VASP, so a repeat in VASP isn't wholly independent.", "caveats": ["The learned potential treated Pr as La. DFT has Pr with its 4f shell in the core, so the edges leave out any 4f levels.", "By our own rule, a cell is partly crystallised if its cations' strongest Bragg peak is over half a perfect crystal's. Glassy ones have 0.15 to 0.4 of it, and some lie between.", "The hybrid's gaps of these glasses can miss those of real films by about 2 eV either way. Silica's is 9.9 eV against a measured 8.9 (Afanas'ev and Stesmans, 2000), and MgO's barriers on GaN are 2.3 eV for holes and 0.1 for electrons, against a measured 1.2 and 2.8 (Supardan and colleagues, 2019)."], "quench_ps": 13.8, "partly_crystallised": false, "density_g_cm3": 4.923, "optical_permittivity_zz": 3.644, "gap_ev": {"r2scan": 3.347, "hse06": 4.282, "dielectric_dependent_pbe0": 5.225, "dielectric_dependent_pbe0_with_vibrations": 4.942}, "cations": {"Mg": {"anions_around": 4.25, "median_bond_angstrom": 2.003}, "Pr": {"anions_around": 6.167, "median_bond_angstrom": 2.435}}, "largest_force_left_ev_angstrom": 0.025, "structure_from_learned_potential": {"lattice_angstrom": [[11.83, 0.0, 0.0], [0.0, 11.83, 0.0], [0.0, 0.0, 11.83]], "sites_fractional": [["Mg", 0.4045, 0.9966, 0.5424], ["O", 0.6811, 0.829, 0.0343], ["O", 0.5141, 0.3597, 0.6518], ["Mg", 0.3075, 0.6018, 0.3529], ["Pr", 0.5679, 0.9787, 0.9796], ["O", 0.7671, 0.6119, 0.8155], ["O", 0.3928, 0.8892, 0.9522], ["Pr", 0.2276, 0.0337, 0.3295], ["O", 0.7695, 0.2325, 0.0591], ["O", 0.0042, 0.4859, 0.5982], ["O", 0.5557, 0.6892, 0.4309], ["O", 0.3167, 0.7558, 0.296], ["O", 0.0587, 0.369, 0.8208], ["O", 0.4239, 0.8425, 0.6147], ["Pr", 0.5911, 0.2656, 0.4934], ["Mg", 0.1448, 0.2298, 0.8705], ["Pr", 0.4477, 0.5213, 0.0568], ["O", 0.3274, 0.0748, 0.1728], ["Mg", 0.1976, 0.4643, 0.133], ["Mg", 0.6582, 0.2289, 0.9231], ["O", 0.7771, 0.6809, 0.1978], ["Mg", 0.8446, 0.1242, 0.1584], ["Mg", 0.4648, 0.0783, 0.2608], ["Pr", 0.6256, 0.4841, 0.8138], ["Pr", 0.9209, 0.3274, 0.9698], ["Pr", 0.6587, 0.9837, 0.6779], ["O", 0.7545, 0.3312, 0.8274], ["Pr", 0.8776, 0.6196, 0.6519], ["O", 0.4994, 0.1552, 0.898], ["O", 0.2389, 0.1051, 0.7966], ["O", 0.5299, 0.605, 0.1995], ["O", 0.7343, 0.8156, 0.5759], ["Mg", 0.464, 0.8138, 0.3453], ["Mg", 0.7039, 0.7515, 0.8865], ["O", 0.8704, 0.8018, 0.9008], ["Pr", 0.378, 0.5025, 0.5974], ["O", 0.0045, 0.6783, 0.0621], ["O", 0.406, 0.4727, 0.3966], ["O", 0.0054, 0.731, 0.3054], ["Pr", 0.0942, 0.0459, 0.6693], ["Mg", 0.8851, 0.0225, 0.8753], ["O", 0.9901, 0.1598, 0.2346], ["Mg", 0.5663, 0.7399, 0.5848], ["Mg", 0.9978, 0.8076, 0.7878], ["Pr", 0.2266, 0.9702, 0.9367], ["Pr", 0.3584, 0.2253, 0.0403], ["O", 0.745, 0.1542, 0.2979], ["Mg", 0.0639, 0.3053, 0.259], ["O", 0.1648, 0.1453, 0.0141], ["O", 0.2557, 0.0763, 0.5357], ["Pr", 0.9015, 0.1526, 0.4216], ["Mg", 0.9928, 0.8941, 0.3256], ["Mg", 0.8937, 0.9046, 0.5759], ["O", 0.8552, 0.4977, 0.0113], ["Mg", 0.9049, 0.6312, 0.9243], ["O", 0.2513, 0.3428, 0.6208], ["O", 0.549, 0.633, 0.9277], ["O", 0.7826, 0.3009, 0.5296], ["O", 0.336, 0.3792, 0.1581], ["O", 0.4822, 0.2321, 0.3232], ["O", 0.8023, 0.0635, 0.5689], ["O", 0.5994, 0.8533, 0.8087], ["O", 0.9161, 0.027, 0.0403], ["O", 0.0042, 0.7656, 0.6016], ["O", 0.9294, 0.9498, 0.7303], ["O", 0.8361, 0.5877, 0.4536], ["O", 0.8381, 0.9342, 0.2794], ["O", 0.5595, 0.36, 0.0071], ["O", 0.2824, 0.6296, 0.7344], ["Pr", 0.434, 0.7464, 0.8141], ["Pr", 0.1681, 0.5306, 0.8616], ["O", 0.0137, 0.9786, 0.4665], ["Pr", 0.0474, 0.5694, 0.4288], ["Pr", 0.2085, 0.767, 0.6128], ["Pr", 0.9178, 0.5462, 0.1833], ["O", 0.0186, 0.6395, 0.8062], ["O", 0.2034, 0.2529, 0.3483], ["Pr", 0.8488, 0.2219, 0.7006], ["Pr", 0.6364, 0.2908, 0.1925], ["O", 0.992, 0.1507, 0.8256], ["O", 0.529, 0.6136, 0.6846], ["O", 0.5862, 0.0795, 0.1518], ["O", 0.2536, 0.5863, 0.0328], ["O", 0.1028, 0.9319, 0.1961], ["O", 0.7321, 0.0874, 0.8358], ["O", 0.1708, 0.5533, 0.2673], ["Mg", 0.6848, 0.9956, 0.2619], ["Mg", 0.625, 0.7306, 0.1519], ["O", 0.6053, 0.8525, 0.2693], ["O", 0.5138, 0.1062, 0.6051], ["Pr", 0.3933, 0.2196, 0.7381], ["O", 0.0401, 0.2209, 0.5799], ["Mg", 0.5524, 0.5428, 0.3497], ["O", 0.0559, 0.3883, 0.1124], ["Mg", 0.1973, 0.2327, 0.5102], ["Mg", 0.8098, 0.4272, 0.4262], ["Pr", 0.8765, 0.8348, 0.0952], ["Mg", 0.058, 0.0728, 0.1144], ["O", 0.4157, 0.9747, 0.3799], ["O", 0.9501, 0.3977, 0.3403], ["O", 0.2906, 0.3313, 0.8881], ["O", 0.233, 0.616, 0.5002], ["Mg", 0.3496, 0.3346, 0.3162], ["Pr", 0.7516, 0.7523, 0.3798], ["O", 0.6593, 0.4148, 0.3539], ["Pr", 0.1686, 0.7334, 0.1704], ["Mg", 0.0864, 0.3633, 0.6572], ["O", 0.1567, 0.8692, 0.7842]]}, "structure_after_r2scan": {"lattice_angstrom": [[11.702, 0.125, -0.017], [0.125, 11.589, 0.039], [-0.017, 0.039, 12.252]], "sites_fractional": [["Mg", 0.4014, 0.9981, 0.5369], ["O", 0.6887, 0.8184, 0.0359], ["O", 0.5216, 0.3619, 0.6566], ["Mg", 0.3009, 0.5832, 0.3503], ["Pr", 0.5655, 0.9726, 0.9743], ["O", 0.7755, 0.6246, 0.8119], ["O", 0.3922, 0.8827, 0.9365], ["Pr", 0.211, 0.0515, 0.3398], ["O", 0.7749, 0.2398, 0.071], ["O", 0.0343, 0.53, 0.6066], ["O", 0.5619, 0.6859, 0.4201], ["O", 0.3389, 0.7201, 0.2716], ["O", 0.0582, 0.3759, 0.822], ["O", 0.4689, 0.8639, 0.6214], ["Pr", 0.6018, 0.2544, 0.5019], ["Mg", 0.1425, 0.2271, 0.8693], ["Pr", 0.4516, 0.5156, 0.0565], ["O", 0.3136, 0.1098, 0.1983], ["Mg", 0.2021, 0.4522, 0.1351], ["Mg", 0.6557, 0.2276, 0.9353], ["O", 0.7885, 0.6774, 0.2032], ["Mg", 0.8607, 0.132, 0.1665], ["Mg", 0.4565, 0.0694, 0.2683], ["Pr", 0.6304, 0.4885, 0.7973], ["Pr", 0.9163, 0.3241, 0.9624], ["Pr", 0.6384, 0.9798, 0.6799], ["O", 0.7527, 0.3243, 0.8328], ["Pr", 0.8622, 0.632, 0.6429], ["O", 0.4869, 0.1466, 0.8976], ["O", 0.2321, 0.1123, 0.7777], ["O", 0.5581, 0.5801, 0.1897], ["O", 0.7293, 0.8205, 0.5685], ["Mg", 0.4618, 0.8055, 0.3363], ["Mg", 0.723, 0.7642, 0.8874], ["O", 0.8812, 0.8291, 0.901], ["Pr", 0.3867, 0.5028, 0.5884], ["O", 0.0095, 0.6859, 0.0621], ["O", 0.4089, 0.4617, 0.3976], ["O", 0.0093, 0.7311, 0.3156], ["Pr", 0.0966, 0.044, 0.6516], ["Mg", 0.8788, 0.0212, 0.8892], ["O", 0.009, 0.1505, 0.2484], ["Mg", 0.5747, 0.7415, 0.5671], ["Mg", 0.9808, 0.831, 0.774], ["Pr", 0.2241, 0.9668, 0.904], ["Pr", 0.3641, 0.2182, 0.0425], ["O", 0.753, 0.1514, 0.2939], ["Mg", 0.0672, 0.3063, 0.2626], ["O", 0.1766, 0.1274, 0.0035], ["O", 0.249, 0.0813, 0.5311], ["Pr", 0.8978, 0.1726, 0.4263], ["Mg", 0.9914, 0.8994, 0.3295], ["Mg", 0.8707, 0.9263, 0.5705], ["O", 0.8679, 0.5087, 0.9991], ["Mg", 0.924, 0.6414, 0.9164], ["O", 0.2543, 0.3521, 0.6301], ["O", 0.5252, 0.6072, 0.9059], ["O", 0.7927, 0.3163, 0.5408], ["O", 0.3467, 0.3727, 0.1651], ["O", 0.4921, 0.2158, 0.3421], ["O", 0.7653, 0.083, 0.557], ["O", 0.6058, 0.8527, 0.819], ["O", 0.9268, 0.0298, 0.0516], ["O", 0.9693, 0.7867, 0.611], ["O", 0.907, 0.985, 0.7184], ["O", 0.8358, 0.5894, 0.4588], ["O", 0.8351, 0.9233, 0.2757], ["O", 0.5493, 0.3403, 0.0209], ["O", 0.2959, 0.6068, 0.7419], ["Pr", 0.442, 0.7473, 0.793], ["Pr", 0.1856, 0.5178, 0.8737], ["O", 0.9975, 0.9928, 0.4664], ["Pr", 0.0411, 0.5629, 0.4178], ["Pr", 0.1519, 0.701, 0.6432], ["Pr", 0.9271, 0.5396, 0.1681], ["O", 0.0364, 0.6567, 0.8012], ["O", 0.1993, 0.2666, 0.3639], ["Pr", 0.8434, 0.2029, 0.7068], ["Pr", 0.6289, 0.2856, 0.2005], ["O", 0.982, 0.1573, 0.8431], ["O", 0.543, 0.6153, 0.6661], ["O", 0.5707, 0.0808, 0.1489], ["O", 0.2521, 0.5787, 0.0411], ["O", 0.1089, 0.9268, 0.2106], ["O", 0.7174, 0.0787, 0.8544], ["O", 0.1599, 0.5398, 0.2635], ["Mg", 0.6842, 0.9983, 0.251], ["Mg", 0.634, 0.7226, 0.1546], ["O", 0.6027, 0.8527, 0.2624], ["O", 0.5009, 0.1129, 0.6099], ["Pr", 0.3941, 0.2279, 0.7432], ["O", 0.0361, 0.2335, 0.5887], ["Mg", 0.5518, 0.5362, 0.3431], ["O", 0.0582, 0.3733, 0.1116], ["Mg", 0.1985, 0.2461, 0.5203], ["Mg", 0.8022, 0.432, 0.4246], ["Pr", 0.8798, 0.8363, 0.1004], ["Mg", 0.0773, 0.0688, 0.1185], ["O", 0.3985, 0.9611, 0.3797], ["O", 0.9445, 0.3949, 0.34], ["O", 0.2868, 0.3327, 0.8967], ["O", 0.2312, 0.6148, 0.491], ["Mg", 0.3557, 0.3194, 0.318], ["Pr", 0.7541, 0.7556, 0.3726], ["O", 0.6576, 0.4034, 0.3574], ["Pr", 0.1714, 0.7301, 0.1784], ["Mg", 0.0837, 0.3801, 0.6643], ["O", 0.1462, 0.8754, 0.7569]]}, "run_times": ["r²SCAN and HSE06 on the channel's crystal in our DFT code (4 atoms): 11 s on 16 vCPUs (Intel Xeon).", "melt, quench and vibrations of the glass with PET-MAD, 6 runs (108 atoms): 841 to 1,004 s each on 4 vCPUs (Intel Xeon).", "r²SCAN relaxation of the glass in our DFT code, 6 runs (108 atoms): 137 to 1,464 s each on 16 vCPUs (AMD EPYC, Intel Xeon).", "levels of the glass in our DFT code, once with HSE06 and twice with dielectric-dependent PBE0, 6 runs (108 atoms): 282 to 1,010 s each on 16 vCPUs (AMD EPYC, Intel Xeon).", "melt and quench of the insulator on the channel with PET-MAD, 10 runs (285 atoms): 1,352 to 2,229 s each on 16 vCPUs (AMD EPYC).", "r²SCAN relaxation of the stack in our DFT code, 10 runs (375 atoms): 516 to 1,928 s each on 16 vCPUs (AMD EPYC, Intel Xeon)."]}